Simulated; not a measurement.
{"material": "A free film of cubic (fluorite, Fm-3m) CeO2 with (110) faces, 8 layers of cations thick, at its crystal's own lattice, with 1 × (3 O replaced by 2 N) on each face of the cell", "series": ["A free film of cubic (fluorite, Fm-3m) CeO2 with (110) faces, 8 layers of cations thick, at its crystal's own lattice, with both faces ended alike. What changes is the ending."], "method": "Plane-wave PAW DFT in VASP 6.6.1, with static nuclei and a 600 eV cutoff, on a neutral periodic film of Ce16O26N4 with 14 Å of vacuum and a dipole correction. It was cut from the crystal's r²SCAN+rVV10 structure (indexed on a cell of 5.427, 5.427 and 5.427 Å at 90.0°, 90.0° and 90.0°), with a face of 5.427 × 7.675 Å at 90.0°. Energies are on a 2×1 k-mesh that is shifted off Γ. Levels are on a 2×2 one with Γ, which can miss a band's edge, and so are HSE06's energies, as differences from r²SCAN+rVV10's. One-shot HSE06 is HSE06's energy and levels on r²SCAN+rVV10's orbitals, without self-consistency. There is no vibrational energy, substrate or electrode. The learned potential PET-MAD, with an electrostatic term of ours, relaxed 656 arrangements of a face on 1 cut of the crystal, with the inside held, and then 48 whole films. With its steps, r²SCAN+rVV10 relaxed 5 structures, and this is the lowest that keeps the phase. The others ended +0.02, +0.02, +0.04 and +0.06 eV from it. No larger cell was searched, and no other phase unless the film fell into it. Every atom was free, with no symmetry. The other functionals' values are single points on that structure and on its crystal's. By our own marks, a film keeps its phase if at most a twentieth of its middle layers' bonds break, as few are new, and as vectors they lie within 0.35 Å of the crystal's on average. A bond that moves by over 1.2 Å counts as broken.", "known_errors": ["We have no measured energy for this sort of ending.", "The crystals' ionisation energies in HSE06, one-shot or self-consistent, against 9 from photoemission on oxides and GaN: 7% off on average (our mark is 10%), and 3 are too large in size; the changes between them are 71% off (mark 50%), and 24 of 27 go the right way. This missed our marks.", "A search with twice the effort, from another seed, found a lower form, by over 0.02 J/m², in 3 of 34 films with an ending or moved ions that keep their phase. The largest gain was 0.09 J/m², or 8% of their mean surface energy.", "The records give the forms so found, but a film with no such start may have missed as much.", "In PBEsol, Quantum ESPRESSO's energies for each area differ from VASP's by 1.1% on average, in 82 of our bare films.", "On average over the 20 of our bare CeO2 films that had both, one-shot HSE06 differs from self-consistent HSE06 by 1.1% in the energy for each area, -0.05 eV (-0.7%) in the ionisation energy and +1.02 eV (+32.1%) in the gap."], "thickness_at_the_crystal's_density_nm": 1.53, "r²SCAN+rVV10_phase": "Of the 96 bonds that its middle has as cut, it has broken 0, and it has made 0 new. As vectors they lie 0.13 Å from the crystal's. The coordination there is 7.9. So it keeps its phase.", "energies": {"about": "The film's energy over that of its crystal and the gases, for the area of its two faces, so it's their mean. The cell takes up 4 NH3 and gives off 6 H2O, as free molecules at 0 K.", "surface_energy_J_per_m2": {"r²SCAN+rVV10": 3.507, "r²SCAN": 3.246, "PBEsol": 3.006, "LDA": 3.357, "one-shot HSE06": 2.989, "HSE06": 3.015, "spread_as_percent_of_the_main_value": 15}, "the_compound's_usual_phase": "cubic (fluorite, Fm-3m)", "the_film's_energy_over_that_phase's_crystal_and_the_gases_meV_per_cation": {"r²SCAN+rVV10": 1139.7, "r²SCAN": 1054.6, "PBEsol": 976.8, "LDA": 1091.0, "one-shot HSE06": 971.2, "HSE06": 979.6}, "coverage": "2.40 × (3 O replaced by 2 N) per nm²", "energy_of_the_change_from_the_bare_film_eV": {"for": "each (3 O replaced by 2 N)", "r²SCAN+rVV10": 5.388, "r²SCAN": 5.273, "PBEsol": 4.814, "LDA": 5.242, "one-shot HSE06": 4.748, "HSE06": 4.799, "methods_agree_on_the_sign": "yes"}}, "r²SCAN+rVV10_stress": {"about": "The film's stress beyond its crystal's, as the mean of its two faces. It's positive where a face would shrink, and x is along the cell's first axis.", "surface_stress_N_per_m": {"xx": -1.87, "yy": 0.44, "xy": 0.0}}, "levels_eV": {"the_top's_vacuum_over_the_bottom's": {"r²SCAN+rVV10": 0.0, "r²SCAN": 0.0, "PBEsol": 0.0, "LDA": 0.0, "HSE06": 0.0}, "about_the_edges": "Against the vacuum beside each face. The film's own edges are its last filled and first empty levels, wherever in the film they lie. The crystal's edges are those of the bulk, placed by the mean potential at the middle layers' cations, so they leave out surface states and confinement.", "the_film's_own_edges": {"r²SCAN+rVV10": {"top": {"ionisation_energy": 4.37, "electron_affinity": 2.65}, "bottom": {"ionisation_energy": 4.37, "electron_affinity": 2.65}, "gap": 1.72}, "one-shot HSE06": {"top": {"ionisation_energy": 4.67, "electron_affinity": 0.93}, "bottom": {"ionisation_energy": 4.67, "electron_affinity": 0.93}, "gap": 3.74}, "HSE06": {"top": {"ionisation_energy": 4.77, "electron_affinity": 1.89}, "bottom": {"ionisation_energy": 4.77, "electron_affinity": 1.89}, "gap": 2.88}}, "the_crystal's_edges": {"r²SCAN+rVV10": {"top": {"ionisation_energy": 4.83, "electron_affinity": 2.64}, "bottom": {"ionisation_energy": 4.83, "electron_affinity": 2.64}, "gap": 2.18}, "one-shot HSE06": {"top": {"ionisation_energy": 5.37, "electron_affinity": 0.93}, "bottom": {"ionisation_energy": 5.37, "electron_affinity": 0.93}, "gap": 4.44}, "HSE06": {"top": {"ionisation_energy": 5.38, "electron_affinity": 1.88}, "bottom": {"ionisation_energy": 5.37, "electron_affinity": 1.88}, "gap": 3.5}}, "change_in_the_crystal's_ionisation_energy_from_the_bare_film_as_the_faces'_mean": {"r²SCAN+rVV10": -0.68, "one-shot HSE06": -0.67, "HSE06": -0.74, "methods_agree_on_the_sign": "yes"}}, "r²SCAN+rVV10_structure": {"about": "Coordinations are Hoppe's effective ones, with their weighted bond lengths. An anion's charge is Bader's, with its hydrogens'. A face's anions are those down to 1.2 Å under its outer layer of cations.", "space_group_within_0.05_A": "P2_1", "its_cut_leaves_two_like_faces": true, "the_crystal": {"coordination": 8.0, "bond_A": 2.35, "bader_charge_e": 2.38, "anions": ["8 O on 4 cations at 2.35 Å, -1.19 e"]}, "layers_of_cations_from_the_top": {"coordination": [4.9, 7.0, 7.8, 7.9, 7.9, 7.8, 7.0, 4.9], "bond_A": [2.198, 2.348, 2.363, 2.348, 2.348, 2.363, 2.348, 2.198], "bader_charge_e": [2.17, 2.27, 2.34, 2.38, 2.38, 2.34, 2.27, 2.17]}, "spacings_between_them_A": [1.782, 1.908, 1.928, 1.912, 1.928, 1.908, 1.782], "their_changes_from_the_crystal's_percent": [-7.1, -0.6, 0.5, -0.4, 0.5, -0.6, -7.1], "each_face's_anions_and_any_foreign_ones_inside": {"top": ["3 O on 3 cations at 2.30 Å, -1.20 e"], "bottom": ["3 O on 3 cations at 2.30 Å, -1.20 e"], "inside": ["4 N on 4 cations at 2.28 Å, -1.35 e"]}, "cell_A": [[5.427, 0.0, 0.0], [0.0, 7.675, 0.0], [0.0, 0.0, 27.7]], "fractional_positions": {"O": "0.7746 0.4998 0.7472; 0.7006 0.9998 0.7457; 0.2941 0.4996 0.7416; 0.2558 0.7766 0.6814; 0.2564 0.2234 0.6810; 0.2545 0.5009 0.6089; 0.7419 0.0007 0.6036; 0.2392 0.9987 0.6033; 0.7518 0.4991 0.6012; 0.2537 0.2543 0.5359; 0.2528 0.7456 0.5348; 0.7523 0.7529 0.5346; 0.7535 0.2469 0.5337; 0.2535 0.0027 0.4663; 0.2524 0.4968 0.4654; 0.7528 0.5041 0.4652; 0.7537 0.9955 0.4641; 0.2519 0.7507 0.3989; 0.7393 0.2510 0.3967; 0.2420 0.2491 0.3965; 0.7546 0.7488 0.3912; 0.7564 0.0263 0.3190; 0.7558 0.4730 0.3186; 0.7941 0.7501 0.2585; 0.2006 0.2499 0.2543; 0.2746 0.7498 0.2528", "Ce": "0.5366 0.2683 0.7373; 0.5366 0.7312 0.7373; 0.0118 0.4999 0.6762; 0.9775 0.9998 0.6698; 0.5027 0.2513 0.6042; 0.5032 0.7485 0.6040; 0.9997 0.5005 0.5351; 0.0028 0.9992 0.5340; 0.5029 0.2505 0.4661; 0.4997 0.7493 0.4650; 0.0032 0.5011 0.3960; 0.0028 0.9983 0.3958; 0.4776 0.2499 0.3302; 0.5119 0.7496 0.3239; 0.0367 0.5184 0.2627; 0.0367 0.9814 0.2627", "N": "0.7540 0.2588 0.6731; 0.7539 0.7410 0.6730; 0.2539 0.5088 0.3270; 0.2541 0.9909 0.3269"}}, "run_times": ["a crystal's r²SCAN+rVV10 relaxation in VASP, with steps from PET-MAD (12 atoms): 352 s on 16 vCPUs (AMD EPYC).", "a search of the faces with the learned potential PET-MAD, 5 runs (46 to 48 atoms): 215 to 341 s each on 16 vCPUs (AMD EPYC, Intel Xeon).", "a film's r²SCAN+rVV10 relaxation in VASP, with steps from PET-MAD, 6 runs (46 to 48 atoms): 640 to 940 s each on 16 vCPUs (AMD EPYC, Intel Xeon).", "relaxations with the learned potential PET-MAD, 2 runs (46 to 48 atoms): 27 to 60 s each on 8 vCPUs (AMD EPYC, Intel Xeon).", "a film's single points in VASP, in r²SCAN+rVV10, r²SCAN, PBEsol and the LDA, with Bader's charges by critic2, 2 runs (46 to 48 atoms): 782 to 1,208 s each on 16 vCPUs (AMD EPYC, Intel Xeon).", "a film's one-shot HSE06 single point in VASP, after one in r²SCAN+rVV10, 2 runs (46 to 48 atoms): 720 to 987 s each on 16 vCPUs (AMD EPYC).", "a film's HSE06 single point in VASP, after one in r²SCAN+rVV10, 2 runs (46 to 48 atoms): 6,214 to 6,665 s each on 32 vCPUs (AMD EPYC, Intel Xeon).", "a crystal's single points in VASP, in r²SCAN+rVV10, r²SCAN, PBEsol and the LDA, with Bader's charges by critic2 (12 atoms): 156 s on 8 vCPUs (AMD EPYC).", "a crystal's one-shot HSE06 single point in VASP, after one in r²SCAN+rVV10, 2 runs (12 atoms): 147 to 158 s each on 8 vCPUs (AMD EPYC).", "a crystal's HSE06 single point in VASP, after one in r²SCAN+rVV10 (12 atoms): 1,293 s on 16 vCPUs (AMD EPYC).", "a crystal's single points in VASP, in r²SCAN+rVV10, r²SCAN, PBEsol and the LDA, with Bader's charges by critic2 (12 atoms): 230 s on 16 vCPUs (AMD EPYC).", "a crystal's HSE06 single point in VASP, after one in r²SCAN+rVV10 (12 atoms): 1,043 s on 32 vCPUs (AMD EPYC).", "a molecule's r²SCAN+rVV10 relaxation in VASP, and its single points in the other functionals, 2 runs (3 to 4 atoms): 344 to 457 s each on 16 vCPUs (AMD EPYC, Intel Xeon)."]}